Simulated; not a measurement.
{"formula": "Si2ON2", "space_group": "Cmc2_1", "property": "point defect", "of": {"defect": "In on Si's site"}, "method": {"name": "HSE06 supercell at one k-point, with the atoms relaxed from where r²SCAN left them after a search in PBEsol, and corrected for its size, with r²SCAN's changes of energy in a larger supercell of 160 atoms", "program": "VASP 6.6.1, with our DFT code for the band gap and the permittivities, and pydefect 0.10.1 for the correction", "known_error": "Only two deep acceptors' levels were checked, which were 0.06 and 0.13 eV deeper than measured; it binds localised holes less deeply than our study in r²SCAN, by up to 2 eV in the widest gaps; those tests had no larger supercell and no relaxation in the hybrid. This method failed a later check on impurities of many sorts, though it would have passed without the cases in Ge. It missed 11 of 52 measured levels, and we allowed at most a fifth. With each missed one put at a band edge, it was off by 17% of the gap on average, and a guess of mid-gap by 24%. That leaves out 54 more, which it hadn't settled or hadn't been run for. Of the 33 in hosts other than Ge it missed 2, and was off by 9%, against that guess's 24%."}, "notes": ["Charges from +1 to −1 were calculated, in a supercell of 80 atoms whose images lie 10.5 Å apart. There, at one mean-value k-point, away from Γ, VASP relaxed 18 defect structures with PBEsol, and then, with r²SCAN, the best at each charge that the defect held. A relaxation stops, often at its first step in the second functional, once it is predicted to gain under 4 meV more in the first or 8 meV in the second, and that gain is counted. One that runs out of steps may have up to 50 meV left. The size correction (after Kumagai and Oba) uses a static permittivity of 5.3 to 6.4 by axis.", "VASP then relaxed the perfect cell and four of the defect's structures in HSE06, on the same lattice. The perfect cell's atoms moved by up to 0.03 Å, which gained 0.02 eV, and the defect's structures were given the same moves beforehand. The valence-band top is the perfect cell's highest level, moved by r²SCAN's step from its k-point to the true top. The gap of 6.59 eV is HSE06's by our DFT code on r²SCAN's structure, less the 0.02 eV by which relaxing narrowed it at the cell's k-point.", "No charge more negative than −1 was calculated, so any level at which this In takes electrons into its own s shell is missing. Each charge's spin was chosen at a k-point that splits degenerate levels, and in PBEsol unless another came close there, so a higher one may be the true one. Only the nearest neighbours are listed, so longer bonds may be left out.", "The remaining notes are on the crystal's structure and ground state.", "The gap in r²SCAN is typically 20 to 30% too narrow, by our tests."], "caution": "Some of these results are doubtful; see the notes after them.", "values": {"host_band_gap_eV": 6.59, "stable_charges": [1, 0, -1], "further_charges_may_be_stable": true, "transition_levels": [{"charges": "+1/0", "above_valence_band_eV": 0.07, "below_conduction_band_eV": 6.52}, {"charges": "0/-1", "above_valence_band_eV": 0.82, "below_conduction_band_eV": 5.77}], "capture_of_a_carrier": {"charge_before": 0, "captures": "electron", "zero_phonon_line_eV": 5.77, "relaxation_energy_eV": 1.11, "mean_phonon_energy_meV": 89, "huang_rhys_factor": 12.6, "classical_barrier_to_nonradiative_capture_eV": 4.86, "emission_peak_if_radiative_eV": 4.65, "emission_width_at_300_K_eV": 0.76}}, "structure": {"cell": {"a": 8.885, "b": 5.501, "c": 4.856}, "sites": [["Si", "8b", 0.1768, 0.1506, 0], ["O", "4a", 0, 0.2108, 0.0513], ["N", "8b", 0.2183, 0.1241, 0.6552]], "relaxed_in": "r²SCAN", "starting_structure": "a measured one from the Crystallography Open Database"}, "ground_state": {"method": "r²SCAN", "program": "our DFT code", "energy_above_hull_meV_per_atom": 0, "magnetic_order": "none"}, "notes_on_the_results": {"notes": ["With r²SCAN, VASP also relaxed the states that are stable or nearly so in a larger supercell, of 160 atoms whose images lie 13.2 Å apart, and corrected them likewise. That changed their energies by −0.07 eV at 0 and −0.12 eV at −1. HSE06 wasn't run in that cell, and its energies at those charges are given the same changes.", "As the Fermi level rises through the gap, the defect's charge goes from +1 to 0, then −1. (+1/0) lies 0.07 eV above the valence-band top and 6.52 eV below the conduction-band bottom. (0/−1) lies 0.82 eV above the valence-band top and 5.77 eV below the conduction-band bottom.", "Counting from the valence-band top, the study from r²SCAN's energies, in HSE06's gap of 6.61 eV on r²SCAN's structure, has (0/−1) at 1.46 eV. That study's energy at a charge of 0 isn't plain r²SCAN's, whose self-interaction tends to spread a carrier. The trapped hole's energy is taken from its orbital, as calculated in the same structure without that carrier.", "At a charge of −1, it has 1 O at 1.97 Å and 3 N at 2.02 to 2.05 Å, where Si had 1 O at 1.62 Å and 3 N at 1.72 Å. At a charge of 0, with one unpaired electron and 74% of the atoms' spin on one N, it has 1 O at 1.94 Å and 3 N at 1.99 to 2.17 Å, where Si had 1 O at 1.62 Å and 3 N at 1.72 Å, and lies 0.3 Å off the site. At a charge of +1, with two unpaired electrons and 72% of the atoms' spin on two N, it has 1 O at 1.93 Å and 3 N at 2.02 to 2.13 Å, where Si had 1 O at 1.62 Å and 3 N at 1.72 Å, and lies 0.3 Å off the site, and one O atom has moved 0.7 Å away from the defect's site.", "The defect's own relaxation in HSE06 gained 0.40 eV at +1, 0.01 eV at 0 and 0.02 eV at −1. With self-interaction taken out, the study in r²SCAN traps a hole 1.46 eV from the valence-band top, at a charge of 0. Methods can differ by half an eV or more on such a carrier, even on one structure.", "At a charge of 0 the defect can capture an electron from the conduction-band bottom, which frees 5.77 eV. The atoms then move, by 2.2 amu^½ Å in mass-weighted distance, and give 1.11 eV to phonons, so the emission peaks at 4.65 eV. Of that relaxation, 0.30 eV is the correction for the cell's size, mostly for the ions' polarisation beyond it. The motion and its forces are only those within the cell. By the forces that set off that motion, the phonons' mean energy is 89 meV, and so the Huang–Rhys factor is 13. That makes the band 0.74 eV wide at half its height in the cold, and 0.76 eV at 300 K. The two states' parabolas cross 4.9 eV up, which is the classical barrier to capture without light. Any error in HSE06's gap passes into these energies. Stiff modes rule the phonons' mean energy, so the Huang–Rhys factor is a lower bound. In our one test, HSE06 put the emission of C in GaN 0.6 eV too low.", "No starting structure put a second hole into the first one's distortion, so a state with two may lie lower than any here, which would deepen its level or add one.", "The level (+1/0) lies so near the valence-band top that the charge +1 may not be stable. HSE06 often makes so wide a gap too narrow, by a few tenths of an eV or, in the widest, by over 2 eV, so levels may lie further from one edge or both than is given, and one just inside the true gap may be missed.", "The functionals r²SCAN and HSE06 agree that this defect can turn negative (an acceptor level), but not on whether it can also turn positive (a donor level): in r²SCAN it is stable at a charge of 0 and −1; in HSE06 at +1, 0 and −1. A level counts here however deep it is, and needn't dope the crystal. In r²SCAN a state at a disputed charge isn't counted, so that difference may not be real. Further charges may be stable in each. The one level that can be compared is (0/−1): r²SCAN and HSE06 put it 22% and 12% of the way up their gaps, and differ by 10% of the gap. These results aren't independent: the hybrid starts from r²SCAN's structures and spins and tries no other charge, and r²SCAN takes HSE06's band edges. The defect wasn't calculated in DD-RSH-CAM.", "Across a series of dopants on Si's site in this crystal, r²SCAN, HSE06 and DD-RSH-CAM mostly agree on the trend of the levels that all three give as values. Among 9 dopants, 36 pairs of those levels have the same charges and lie at least 5% of the gap apart in some functional, and all three put 34 of these pairs in the same order. That leaves out any level that one of them doesn't settle, on which they may agree less. On whether a dopant can turn positive, negative, both or neither anywhere in the gap, they agree for 6 of the 7 whose stable charges all three give."]}, "run_times": {"this_property": ["Our DFT code, r²SCAN single point (10 atoms, 72 k-points): 4 s on 4 vCPUs (AMD EPYC).", "Our DFT code, HSE06 single point with band energies (10 atoms, 60 k-points, bands at 2 k-points): 28 s on 16 vCPUs (AMD EPYC).", "Our DFT code, r²SCAN single point with band energies (10 atoms, 180 k-points, bands at 4 k-points): 5 s on 4 vCPUs (AMD EPYC).", "Our DFT code, r²SCAN DFPT Γ-point phonons, permittivity and Born charges with their ground state (10 atoms, 72 k-points, further k-points of its own for the field's response): 14 s on 16 vCPUs (AMD EPYC).", "pydefect, finite-size charge corrections, 33 runs: 1 to 4 s each on 4 vCPUs (AMD EPYC), summing to 76 s.", "Its runs, timed or not, include those on the perfect crystal, and the semilocal search for the defect's structures."]}}